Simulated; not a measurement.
{"formula": "Hg3CdTe4", "space_group": "Pmn2_1", "property": "Seebeck coefficient against doping and temperature", "of": {"carriers": "electrons"}, "method": {"name": "Boltzmann equation at a constant relaxation time, on r²SCAN's bands with spin–orbit coupling and without rVV10", "program": "The DFT code and BoltzTraP2 26.3.1", "known_error": "In our tests on six undoped semimetals at 300 K, it had the wrong sign in four, and missed the measured coefficients by 9 to 177 μV/K. In later tests with the DFT code on ScAs and WSi₂, whose bands overlap by over 1 eV, it had the right signs, and missed their small coefficients by up to 7 μV/K. In our tests on 18 doped crystals with gaps under 1 eV in r²SCAN, it missed 76 measured coefficients by 24 μV/K in the median, and nine in ten by under 100. Our checks add no k-points between the lines that a note describes, so a value can occasionally be off by several times what they show, above all where many bands cross near an edge, as in a supercell."}, "notes": ["The undoped values hang on the gap, and the coefficient above all on the assumption that electrons and holes have the same relaxation time.", "Each mass is that of one parabolic band with as many electrons and the same conductivity or Seebeck coefficient. Those are of the electrons alone, and count the undoped crystal's own among them.", "The values without an axis are for grains of all orientations side by side.", "While one sign of carrier conducts, the coefficient depends on how the relaxation time changes with energy, and not on its length. The second set of values has scattering in proportion to the density of states, which in doped crystals missed measurements by more, nearly always falling short, and sometimes had the wrong sign.", "Doping only moves the Fermi level in the static crystal's bands, which is crude at 10²¹ per cm³. Phonon drag and polarons are left out, and whether the crystal can be so doped or so heated isn't calculated."], "caution": "Some of these results are doubtful; see the notes after them.", "values": {"net_doping_per_cm3": [1e+18, 1e+19, 1e+20, 1e+21], "seebeck_coefficient_microvolt_per_K": {"300 K": [null, -43, null, null], "600 K": [-81, -81, null, null], "900 K": [-74, -92, null, null]}, "seebeck_coefficient_with_scattering_by_density_of_states_microvolt_per_K": {"300 K": [null, -6, null, null], "600 K": [null, -18, null, null], "900 K": [null, -31, null, null]}, "seebeck_coefficient_by_axis_microvolt_per_K": {"a": {"300 K": [null, -42, null, null], "600 K": [null, -78, null, null], "900 K": [-69, -89, null, null]}, "b": {"300 K": [null, -42, null, null], "600 K": [-75, -78, null, null], "900 K": [-68, -88, null, null]}, "c": {"300 K": [null, -45, null, null], "600 K": [-93, -86, null, null], "900 K": [-85, -99, null, null]}}, "conductivity_over_relaxation_time_1e18_per_ohm_m_s": {"300 K": [null, 3.0, null, null], "600 K": [1.4, 2.9, null, null], "900 K": [2.5, 3.3, null, null]}, "conductivity_over_relaxation_time_by_axis_1e18_per_ohm_m_s": {"a": {"300 K": [null, 2.9, null, null], "600 K": [1.4, 2.8, null, null], "900 K": [2.4, 3.2, null, null]}, "b": {"300 K": [0.68, 2.9, null, null], "600 K": [1.4, 2.8, null, null], "900 K": [2.4, 3.2, null, null]}, "c": {"300 K": [0.61, 3.1, null, null], "600 K": [1.4, 3.0, null, null], "900 K": [2.5, 3.5, null, null]}}, "undoped_seebeck_coefficient_microvolt_per_K": {"300 K": null, "600 K": -74, "900 K": -70}, "undoped_seebeck_coefficient_with_scattering_by_density_of_states_microvolt_per_K": {"300 K": null, "600 K": null, "900 K": null}, "undoped_seebeck_coefficient_by_axis_microvolt_per_K": {"a": {"300 K": null, "600 K": null, "900 K": -65}, "b": {"300 K": null, "600 K": -68, "900 K": -64}, "c": {"300 K": null, "600 K": -87, "900 K": -81}}, "undoped_conductivity_over_relaxation_time_1e18_per_ohm_m_s": {"300 K": null, "600 K": 1.3, "900 K": 2.4}, "undoped_conductivity_over_relaxation_time_by_axis_1e18_per_ohm_m_s": {"a": {"300 K": null, "600 K": 1.4, "900 K": 2.4}, "b": {"300 K": 0.51, "600 K": 1.3, "900 K": 2.4}, "c": {"300 K": 0.43, "600 K": 1.3, "900 K": 2.5}}, "undoped_carriers_of_each_sign_per_cm3": {"300 K": 8.9e+17, "600 K": 3.4e+18, "900 K": 7.7e+18}, "fermi_level_above_the_conduction_band_bottom_eV": {"300 K": [0.07, 0.25, null, null], "600 K": [0.12, 0.23, null, null], "900 K": [0.17, 0.24, null, null]}, "conductivity_mass_in_electron_masses": {"300 K": [null, 0.095, null, null], "600 K": [0.081, 0.1, null, null], "900 K": [0.1, 0.12, null, null]}, "seebeck_mass_in_electron_masses": {"300 K": [null, 0.067, null, null], "600 K": [0.059, 0.07, null, null], "900 K": [0.072, 0.078, null, null]}, "highest_power_factor_over_relaxation_time_1e10_W_per_m_K2_s": {"300 K": null, "600 K": 1.9, "900 K": 4.0}, "doping_at_that_power_factor_per_cm3": {"300 K": null, "600 K": 1e+19, "900 K": 5e+19}, "seebeck_coefficient_at_that_power_factor_microvolt_per_K": {"300 K": null, "600 K": -72, "900 K": -68}, "gap_of_these_bands_eV": 0.0}, "structure": {"cell": {"a": 9.207, "b": 7.975, "c": 7.572}, "sites": [["Hg", "2a", 0, 0.1663, 0], ["Hg", "4b", 0.25, 0.3329, 0.4989], ["Cd", "2a", 0, 0.8333, 0.5008], ["Te", "2a", 0, 0.1663, 0.626], ["Te", "2a", 0, 0.8331, 0.1271], ["Te", "4b", 0.2499, 0.6665, 0.6253]], "relaxed_in": "r²SCAN+rVV10", "starting_structure": "a calculated one from the Alexandria database"}, "ground_state": {"method": "r²SCAN+rVV10", "program": "dft", "energy_above_hull_meV_per_atom": 10, "magnetic_order": "none"}, "notes_on_the_results": {"notes": ["The undoped crystal's own electrons and holes change the coefficient by 10 μV/K or more up to 10¹⁸ per cm³ at 300 K, up to 10¹⁸ at 600 K and up to 10¹⁹ at 900 K, and the second set's often at heavier doping and lower temperature too. Those values hang on the gap, and on giving electrons and holes the same relaxation time. r²SCAN can close a real gap.", "The bands have next to no gap or overlap, against a gap or overlap of under 0.05 eV without spin–orbit coupling. A narrow gap or an overlap can change much with the method, and these results with it.", "Within 0.3 eV of their bottom, the conduction bands have minima at Γ (one valley).", "The sums count the calculated bands' states within 1.2 eV of the band edges, with BoltzTraP2's limit on the Fermi function's argument (fd._FD_XMAX) set to 60. For the second set, our script finds the mean squared velocity at each energy in bins of 0.005 meV, on up to eight randomly shifted k-meshes.", "BoltzTraP2 interpolated the bands from 393 k-points that symmetry leaves distinct, and misses further points near the edges by about 1 meV. The crystal's lattice planes lie up to 9.2 Å apart, so each k-point near a band edge was put on a line of 12 across the zone, at right angles to those planes. As a check, the sums were repeated with lines of half as many, and with a Fourier series that is smoother from one line to the next, and on a coarser mesh of the interpolated bands, each time with other random shifts. That changes the given tables of Seebeck coefficients and conductivities by 4% or less, with a coefficient's size taken as at least 86 μV/K and at most 500. Any that it changes by over 5%, or doesn't give, is null, as is an axis's coefficient wherever its conductivity is. So is any mass or power factor that rests on one, or itself changes by over 10%, or whose best doping isn't settled.", "If the real crystal has a gap, even HSE06 may leave it too narrow or closed, since the structure was relaxed without one, which can move the bonds that set it.", "A Seebeck coefficient is also null where the Fermi level would lie over 0.5 eV beyond the gap, which wasn't calculated.", "The highest power factor is sought among the dopings of 10¹⁷ to 10²¹ per cm³ that give the coefficient the carriers' own sign, and leave the Fermi level within 0.5 eV of the gap. At 900 K it is still rising at one of those limits. At 600 and 900 K its coefficient is under 100 μV/K in size, so the carriers' own conduction of heat would leave a poor thermoelectric.", "The remaining notes are on the crystal's structure and ground state.", "Another structure of this formula, one from the Materials Project in space group P-43m, lies 6 meV per atom below the crystal.", "The ground state's bands, in r²SCAN+rVV10, touch or overlap only slightly, and that functional can close a real gap."]}, "run_times": {"this_property": ["r²SCAN single point (16 atoms, 3×3×3 k-mesh): 22 s on 4 vCPUs (AMD EPYC).", "r²SCAN single point (16 atoms, 160 k-points): 28 s on 16 vCPUs (AMD EPYC).", "r²SCAN single point with band energies, 2 runs (16 atoms, 96 k-points): 21 s (bands at 4 k-points) and 53 s (bands at 95 k-points) on 16 vCPUs (AMD EPYC).", "r²SCAN+SOC single point with band energies, 4 runs (16 atoms, 96 k-points): from 1.8 min (bands at 25 k-points) to 2.6 min (bands at 58 k-points) on 16 vCPUs (AMD EPYC), summing to 9.1 min.", "r²SCAN+SOC single point with band energies, 2 runs (16 atoms, 96 k-points, bands at 138 k-points): 3.8 to 8.9 min each on 16 vCPUs (Intel Xeon).", "BoltzTraP2, band interpolation and Boltzmann transport, 4 runs (16 atoms, 16 bands): from 11 s to 37 s (both of those: 393 irreducible k-points) on 4 vCPUs (AMD EPYC), summing to 81 s.", "BoltzTraP2, band interpolation and search for valleys (16 atoms, 16 bands, 123 irreducible k-points): 5 s on 4 vCPUs (AMD EPYC).", "Together these used 6.4 vCPU-hours."]}}